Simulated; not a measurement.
{"layers_of": "NH", "formula": "HN", "series": "Only the coverage changes.", "face": "HfN(100)", "about": "Part of a network of reactions for the thermal atomic layer deposition of HfN on itself. The slab was cut from the crystal at rev-vdW-DF2's lattice (a = 4.529 Å), and is 6.9 Å thick, with its lowest 50% of atoms held and Hf and N outermost. In rev-vdW-DF2 it had the lowest surface energy of 6 endings with the film's own formula, of 6 low-index faces that aren't polar, each in its smallest cell. In rev-vdW-DF2's tests of this slab with Cl, CO and an adatom, a finer k-mesh than the energies' moved an energy of adsorption by up to 0.02 eV (1.1%), a wider cell (where the site was the same) by 0.01 eV (0.6%), and more held layers by 0.07 eV (3.0%), where the percentages are of those energies' mean size. Its low work function can bring the program's warning of density in the vacuum, but 7.5 Å more vacuum moved the energies of NH₃, NH₂ and Br by at most 0.001 eV (0.1% of their binding). Vibrations are taken on a rigid slab, so by the reduced mass the stretch of a bond to one of its N, other than H's, can be a quarter or more too low.", "method": "Plane-wave PAW DFT in our DFT code. rev-vdW-DF2 made the structures and vibrations, from starts that learned potentials proposed, and r²SCAN+rVV10, optB88-vdW and RPBE are single points on those structures. optB88-vdW is close kin to rev-vdW-DF2, so their agreement shows little. RPBE has no dispersion, so it binds large fragments too weakly, to the slab and to each other. A star marks what is adsorbed. Energies are electronic, with no zero-point energy unless they say so. PET-MAD ran with D3 dispersion. The slab is Hf40N40, with its lowest 40 atoms held, in a cell of 1.03 nm² by 22.5 Å, with a dipole correction. Its k-mesh is 2×2 shifted for structures and 3×3 for energies, which are extrapolated from a Gaussian smearing of 0.2 eV. Each energy had a search for lower electronic states. rev-vdW-DF2's also tested for a magnet, and the other methods have spin only where it found one. Each layer is the lowest that was found with every copy whole and touching the slab, and with no atom of the slab over about 1.8 Å from its site. It has to repeat with the cell, so an order that doesn't fit is missed. Copies may not come within bonding distance, of about 1.25 single bonds, except by metal, Si or B atoms, or as bare P. Nothing here tests a layer against breaking up, or against a compound of the film.", "known_errors": ["Against 9 binding energies of H, O and small molecules on Ru, Rh and Ir, derived from measurements, the mean absolute error was 0.33 eV (29% of the mean size) in rev-vdW-DF2, 0.49 (43%) in r²SCAN+rVV10, 0.33 (29%) in optB88-vdW and 0.29 (25%) in RPBE. In rev-vdW-DF2, all of them were too strong. RPBE's error is mostly that of NH₃ and two alkanes, which it binds too weakly or not at all. In rev-vdW-DF2, 7 differences between them of over 0.2 eV (0.61 on average) were 25% off, and 100% had the right sign. So rev-vdW-DF2 missed our pass mark (0.2 eV and 25%, with differences under 50% off and 85% right in sign). Trends between faces are barely tested. No measured case had a halogen, a precursor or a large ligand, or was on Mo or a compound.", "Against the 7 densest layers seen in vacuum on Ru and Rh, the mean absolute error was 0.10 of a layer (17% of the mean size) in rev-vdW-DF2, 0.14 (23%) in r²SCAN+rVV10, 0.10 (17%) in optB88-vdW and 0.08 (14%) in RPBE. Ours end where one more molecule binds by under 30 kT, partly at assumed temperatures, and Cl's and Br's were 56% and 31% too dense in rev-vdW-DF2, though slow sticking may limit the measured ones. Against 2 measured falls of binding with coverage on Ru, the mean absolute error was 0.18 eV (41% of the mean size) in rev-vdW-DF2, 0.15 (34%) in r²SCAN+rVV10, 0.18 (40%) in optB88-vdW and 0.07 (16%) in RPBE. So rev-vdW-DF2 met our pass mark (20% in the layers, and 0.2 eV and 50% in the falls). No measured case was of a large ligand, or on Mo or a compound.", "For 42 random fragments and faces, a search twice as long from another seed differed by 0.010 eV a copy on average over 216 counts (4% of their mean change with coverage), and 0.24 at worst, where no atom of the slab had moved by over 0.8 Å. Where one had, it was 0.037 eV a copy on average over 69 counts (11% of their mean change with coverage), and 0.23 at worst.", "In 54 random cases with no spin in the narrower cells, VASP's r²SCAN+rVV10 gave the changes in a copy's mean energy with coverage within 0.011 eV of this program's on average (2.4% of their mean size), and 0.05 eV at worst."], "search": "At each count the learned potential PET-MAD began 80 to 96 relaxations, of ordered and random arrangements and of changes to the lowest. Another learned potential also ranked the lowest, with short anneals. DFT relaxed up to 4 of each count, and a lower one may exist.", "reaction": "NH3(g) → NH* + H2(g)", "how_to_read": "A further copy's energy is the mean for those added since the row before. Structures have z from the clean slab's highest atom. Distances between copies leave out H. Only the last listed copy vibrates, with everything else still, and it needn't be a typical one.", "clean_face_in_rev-vdW-DF2": {"sides_Å": [[10.13, 0.0], [0.0, 10.13]], "repeats_of_its_smallest_cell": 10, "work_function_eV": 2.87, "highest_atoms_Å": "Hf 6.09 7.09 -2.32; Hf 7.10 4.05 -2.32; Hf 8.11 1.01 -2.32; Hf 3.05 6.08 -2.32; Hf 4.06 3.04 -2.32; Hf 5.07 0.00 -2.32; Hf 0.01 5.06 -2.32; Hf 1.02 2.03 -2.32; Hf 2.03 9.12 -2.32; Hf 9.12 8.10 -2.32; N 7.10 9.12 -2.30; N 8.11 6.08 -2.30; N 9.13 3.04 -2.30; N 4.06 8.10 -2.30; N 5.07 5.06 -2.30; N 6.09 2.03 -2.30; N 1.02 7.09 -2.30; N 2.03 4.05 -2.30; N 3.05 1.01 -2.30; N 0.01 0.00 -2.30; Hf 7.10 9.11 -0.14; Hf 8.11 6.08 -0.14; Hf 9.12 3.04 -0.14; Hf 4.06 8.10 -0.14; Hf 5.07 5.06 -0.14; Hf 6.09 2.02 -0.14; Hf 1.02 7.09 -0.14; Hf 2.03 4.05 -0.14; Hf 3.05 1.01 -0.14; Hf 0.01 0.00 -0.14; N 6.09 7.09 0.00; N 7.10 4.05 0.00; N 8.11 1.01 0.00; N 3.05 6.08 0.00; N 4.06 3.04 0.00; N 5.07 0.00 0.00; N 0.01 5.06 0.00; N 1.02 2.02 0.00; N 2.04 9.11 0.00; N 9.13 8.10 0.00"}, "layers": [{"copies": 1, "per_nm²": 1.0, "each_further_copy_eV": {"rev-vdW-DF2": -0.12, "r²SCAN+rVV10": -0.35, "optB88-vdW": -0.34, "RPBE": 0.0, "range": "0.35 eV, 173% of their mean size (0.23 eV without RPBE)", "signs": "too near zero to tell"}, "in_rev-vdW-DF2": {"copies_by_their_bonds": {"N to 1 Hf": 1}, "bonds_to_the_slab_Å": {"N–Hf": "1.86"}, "mean_bader_charge_e": -1.04, "work_function_eV": 3.33, "largest_move_of_a_slab_atom_Å": 0.55, "the_last_copy's_wavenumbers_cm-1": "136 139 528 529 762 3505", "structure_Å": "N 10.14 0.00 2.27; H 10.14 0.00 3.29"}}, {"copies": 4, "per_nm²": 3.9, "mean_of_all_copies_eV": {"rev-vdW-DF2": -0.2, "r²SCAN+rVV10": -0.45, "optB88-vdW": -0.42, "RPBE": 0.04}, "in_rev-vdW-DF2": {"copies_by_their_bonds": {"N to 2 Hf": 4}, "bonds_to_the_slab_Å": {"N–Hf": "2.08 to 2.13"}, "to_the_nearest_other_copy_Å": "2.94 to 2.97", "mean_bader_charge_e": -1.08, "work_function_eV": 3.78, "largest_move_of_a_slab_atom_Å": 1.0, "the_last_copy's_wavenumbers_cm-1": "268 382 475 562 704 3361", "structure_Å": "N 7.00 5.58 1.87; H 7.00 6.21 2.69; N 0.94 3.74 1.88; H 1.31 3.24 2.69; N -0.43 11.23 1.89; H 0.16 11.22 2.74; N 4.39 6.94 1.88; H 4.92 7.28 2.70"}}, {"copies": 6, "per_nm²": 5.8, "mean_of_all_copies_eV": {"rev-vdW-DF2": -0.17, "r²SCAN+rVV10": -0.41, "optB88-vdW": -0.39, "RPBE": 0.09}, "in_rev-vdW-DF2": {"copies_by_their_bonds": {"N to 2 Hf": 6}, "bonds_to_the_slab_Å": {"N–Hf": "2.09 to 2.15"}, "to_the_nearest_other_copy_Å": "3.22 to 3.35", "mean_bader_charge_e": -1.05, "work_function_eV": 4.37, "largest_move_of_a_slab_atom_Å": 0.78, "the_last_copy's_wavenumbers_cm-1": "257 375 524 641 818 3264", "structure_Å": "N 7.58 2.65 2.00; H 7.73 2.15 2.88; N 2.51 7.71 2.00; H 2.67 7.21 2.88; N 4.47 1.39 1.81; H 4.16 2.02 2.56; N 5.78 8.58 1.80; H 5.54 9.36 2.44; N 9.54 6.45 1.81; H 9.22 7.08 2.56; N 0.72 3.52 1.81; H 0.48 4.29 2.45"}}], "denser_layers": "With 7 copies DFT's relaxations left no such layer: one of the slab's atoms left its site (1 start). So the last row is where the search ended, and a real layer may saturate before or after it.", "lower_structures": ["In rev-vdW-DF2, with 6 in the cell, a start in which one of the slab's atoms left its site ended 1.53 eV a cell lower, so that layer is at best metastable."], "doubts": ["Some of these results are doubtful; see the notes after them."], "notes_on_the_results": {"doubts": ["With 4 in the cell, atoms of the slab move by up to 1.0 Å, which the listed structures don't show. So those energies include a lifting of atoms or a rebuilding of the face, which wasn't searched for itself. They can lie several eV a cell above the lowest, so no further copy's energy is listed between such a row and the next."]}, "run_times": ["a search for a fragment's layers with the learned potential PET-MAD (100 atoms): 1,527 s on 16 vCPUs (AMD EPYC).", "anneals by molecular dynamics, and relaxations with a learned potential, and not DFT, 4 runs (82 to 94 atoms): 42 to 133 s each on one shared H100.", "relaxations with a learned potential, and not DFT, 4 runs (82 to 94 atoms): 1 s each on one shared H100.", "rev-vdW-DF2 relaxation of a slab in our DFT code, 13 runs (80 to 94 atoms): 41 to 329 s each on 16 vCPUs (AMD EPYC, Intel Xeon).", "rev-vdW-DF2 single point on a slab in our DFT code, with a search for lower electronic states, 5 runs (80 to 92 atoms): 29 to 457 s each on 16 vCPUs (AMD EPYC).", "r²SCAN+rVV10 single point on a slab in our DFT code, with a search for lower electronic states, 4 runs (80 to 92 atoms): 277 to 401 s each on 16 vCPUs (AMD EPYC, Intel Xeon).", "optB88-vdW single point on a slab in our DFT code, with a search for lower electronic states, 4 runs (80 to 92 atoms): 70 to 164 s each on 16 vCPUs (AMD EPYC, Intel Xeon).", "RPBE single point on a slab in our DFT code, with a search for lower electronic states, 4 runs (80 to 92 atoms): 48 to 172 s each on 16 vCPUs (AMD EPYC, Intel Xeon).", "rev-vdW-DF2 force constants of an adsorbate by finite differences in our DFT code, 3 runs (82 to 92 atoms): 205 to 342 s each on 16 vCPUs (AMD EPYC, Intel Xeon)."]}